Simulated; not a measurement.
{"formula": "Zn4B6O12Te", "space_group": "I-43m", "property": "Seebeck coefficient against doping and temperature", "of": {"carriers": "holes"}, "method": {"name": "Boltzmann equation at a constant relaxation time, on HSE06's bands with spin–orbit coupling, as our own script fitted them to its levels and r²SCAN's", "program": "The DFT code and BoltzTraP2 26.3.1", "known_error": "In our only tests with gaps over 1 eV in r²SCAN, on three oxides and TiCoSb, whose gaps reach 2.2 eV, it fell short of all 14 measured coefficients, typically by a third."}, "notes": ["BoltzTraP2 interpolated the bands from 48 k-points that symmetry leaves distinct, and misses further points near the edges by about 1 meV.", "Each mass is that of one parabolic band with as many holes and the same conductivity or Seebeck coefficient.", "While one sign of carrier conducts, the coefficient depends on how the relaxation time changes with energy, and not on its length. The second set of values has scattering in proportion to the density of states, which in doped crystals missed measurements by more, nearly always falling short, and sometimes had the wrong sign.", "Doping only moves the Fermi level in the static crystal's bands, which is crude at 10²¹ per cm³. Phonon drag and polarons are left out, and whether the crystal can be so doped or so heated isn't calculated.", "The remaining notes are on the crystal's structure and ground state.", "The gap in r²SCAN is typically 20 to 30% too narrow, by our tests.", "With spin–orbit coupling a gap in r²SCAN is usually too narrow, so it needn't be nearer the real one than the gap without."], "caution": "Some of these results are doubtful; see the notes after them.", "values": {"net_doping_per_cm3": [1e+18, 1e+19, 1e+20, 1e+21], "seebeck_coefficient_microvolt_per_K": {"300 K": [779, 581, 383, 187], "600 K": [819, 621, 422, 221], "900 K": [831, 633, 434, 232]}, "seebeck_coefficient_with_scattering_by_density_of_states_microvolt_per_K": {"300 K": [714, 516, 321, 149], "600 K": [798, 600, 402, 206], "900 K": [825, 627, 428, 229]}, "conductivity_over_relaxation_time_1e18_per_ohm_m_s": {"300 K": [0.0054, 0.054, 0.54, 5.0], "600 K": [0.0036, 0.036, 0.35, 3.3], "900 K": [0.0026, 0.026, 0.26, 2.4]}, "fermi_level_below_the_valence_band_top_eV": {"300 K": [-0.17, -0.11, -0.05, 0.01], "600 K": [-0.4, -0.28, -0.16, -0.04], "900 K": [-0.65, -0.47, -0.29, -0.1]}, "conductivity_mass_in_electron_masses": {"300 K": [5.2, 5.2, 5.2, 5.7], "600 K": [7.9, 7.9, 8.0, 8.5], "900 K": [11, 11, 11, 12]}, "seebeck_mass_in_electron_masses": {"300 K": [9.1, 9.1, 9.1, 8.6], "600 K": [6.2, 6.2, 6.2, 5.7], "900 K": [4.6, 4.6, 4.5, 4.2]}, "highest_power_factor_over_relaxation_time_1e10_W_per_m_K2_s": {"300 K": 17, "600 K": 16, "900 K": 13}, "doping_at_that_power_factor_per_cm3": {"300 K": 1e+21, "600 K": 1e+21, "900 K": 1e+21}, "seebeck_coefficient_at_that_power_factor_microvolt_per_K": {"300 K": 187, "600 K": 221, "900 K": 232}, "gap_of_these_bands_eV": 5.9}, "structure": {"cell": {"a": 7.751}, "sites": [["Zn", "8c", 0.1872, 0.1872, 0.1872], ["B", "12d", 0.25, 0.5, 0], ["O", "24g", 0.145, 0.145, 0.4334], ["Te", "2a", 0, 0, 0]], "relaxed_in": "r²SCAN", "starting_structure": "a guess, made by putting other elements into another crystal's structure, and relaxing or resizing it with learned potentials"}, "ground_state": {"method": "r²SCAN", "program": "dft", "energy_above_hull_meV_per_atom": 1, "magnetic_order": "none"}, "notes_on_the_results": {"notes": ["The holes are so heavy that they may hop rather than move in bands, which the calculation assumes.", "The bands are r²SCAN's, corrected by a fit to HSE06's own levels at 34 k-points. Near the edges the fit misses a point that is left out of it by about 1 meV, on average.", "The bands have a gap of 5.90 eV, against a gap of 5.00 eV in r²SCAN with spin–orbit coupling.", "Within 0.3 eV of their top, the valence bands have maxima at Γ (one valley, shared by 2 bands) and at P (2 valleys, shared by 3 bands of one spin, 0.02 eV lower). Valleys with a barrier of under 15 meV between them count as one. Where the coupling parts the spins, a valley that is named for a point may lie beside it.", "The highest power factor is sought among the dopings of 10¹⁷ to 10²¹ per cm³ that give the coefficient the carriers' own sign, and leave the Fermi level within 0.5 eV of the gap. At 300, 600 and 900 K it is still rising at one of those limits."]}, "run_times": {"this_property": ["r²SCAN+SOC single point with band energies, 4 runs (23 atoms, 4×4×4 k-mesh): from 8 s (bands at 8 k-points) to 36 s (bands at 52 k-points) on 16 vCPUs (AMD EPYC), summing to 73 s.", "Gaussian-process model of a hybrid's correction to the bands, 3 runs: 1 to 2 s each on 4 vCPUs (AMD EPYC), summing to 4 s.", "HSE06+SOC single point with band energies, 3 runs (23 atoms, 3×3×3 k-mesh, light settings): from 87 s (bands at 9 k-points) to 2.1 min (bands at 12 k-points) on 32 vCPUs (AMD EPYC), summing to 5.3 min.", "BoltzTraP2, band interpolation and Boltzmann transport (23 atoms, 16 bands, 48 irreducible k-points): 7 s on 4 vCPUs (AMD EPYC).", "BoltzTraP2, band interpolation and search for valleys (23 atoms, 16 bands, 48 irreducible k-points): 2 s on 4 vCPUs (AMD EPYC).", "Together these used 3.2 vCPU-hours."]}}